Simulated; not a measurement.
{"formula": "CaIn2CrF6", "space_group": "Pmmn", "property": "magnetic ground state among collinear orders", "method": {"name": "r²SCAN+U (U = 1 eV on Cr)", "program": "dft", "known_error": "On oxides and halides with a U in our tests, it told rightly whether a magnet has a net moment or is an antiferromagnet in 158 of 184, missed measured ordered moments by 0.3 μB on average, and gave an order to 10 of 11 that really have none. Its competing phases and elements may have used any of our builds. Put on one zero, their energies agreed within 0.13 meV per atom in nine of ten, but about one magnetic run in fifty ended in another state."}, "notes": ["The moments are spins alone, and a site's is that within a sphere whose radius is about 0.4 of its atom's shortest bond.", "In our tests on five chlorides and bromides, the gap in r²SCAN with a U was up to 1.5 eV too narrow. We have tested no fluoride, whose gap may be several eV too narrow."], "caution": "Some of these results are doubtful; see the notes after them.", "structure": {"origin_choice": 2, "cell": {"a": 5.843, "b": 9.351, "c": 6.121}, "sites": [["Ca", "2a", 0.25, 0.25, 0.2471], ["In", "4e", 0.25, 0.0211, 0.7175], ["Cr", "2b", 0.25, 0.75, 0.2397], ["F", "4e", 0.25, 0.0153, 0.3362], ["F", "4f", 0.5007, 0.25, 0.5365], ["F", "4f", 0.5104, 0.25, 0.9848]], "relaxed_in": "r²SCAN+U (U = 1 eV on Cr)", "starting_structure": "a calculated one from the Alexandria database"}, "values": {"magnetic_order": "antiferromagnetic", "kind_of_order_is_decided_in_this_method": true, "net_moment_μB_per_formula_unit": 0.0, "site_moments_μB": {"Cr": [3.06, -3.06]}, "list_of_orders": [{"order": "the ground state's order (spins opposed in all of the Cr–Cr pairs at 5.84 Å, all at 6.12 Å and half at 6.25 Å)", "energy_meV_per_magnetic_atom": -0.6}, {"order": "spins opposed in none of the Cr–Cr pairs at 5.84 Å, all at 6.12 Å and none at 6.25 Å", "energy_meV_per_magnetic_atom": -0.5}, {"order": "spins opposed in none of the Cr–Cr pairs at 5.84 Å, all at 6.12 Å and half at 6.25 Å", "energy_meV_per_magnetic_atom": -0.4}, {"order": "spins opposed in all of the Cr–Cr pairs at 5.84 Å, none at 6.12 Å and half at 6.25 Å", "energy_meV_per_magnetic_atom": -0.4}, {"order": "parallel spins", "energy_meV_per_magnetic_atom": 0}]}, "ground_state": {"method": "r²SCAN+U", "program": "dft", "energy_above_hull_meV_per_atom": 123}, "notes_on_the_results": {"notes": ["By their coarse meshes of k-points, the list's energies can be several meV off.", "The lowest orders that were compared lie within 1 meV per magnetic atom of each other, so in this method the crystal would order only below about 10 K, if at all, unless other pairs of spins couple more strongly.", "Spins are opposed in all of the Cr–Cr pairs at 5.84 Å and in all at 6.12 Å. The spins form alternating (101) layers, 4.2 Å apart.", "This is the lowest state found from eight collinear starts. The list's distances and energies, per Cr, are from rougher runs with fewer k-points, on the structure relaxed from parallel spins. With the full k-points, and relaxed only where that promised a gain, this state lies 0.6 meV per Cr below parallel spins. Relaxing this order promised next to no gain, so its structure is the one to which the parallel start relaxed. The list leaves out further states, from −0.3 up.", "The electrons with a U may settle in several states, and this is the lowest that a search found in this cell."]}}